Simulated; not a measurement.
{"formula": "PdAu3", "space_group": "Pm-3m", "property": "relaxed structure and ground state", "method": {"name": "r²SCAN-L", "program": "VASP 6.6.1", "in_general": "The crystal is relaxed with density functional theory in VASP, a plane-wave PAW code, using r²SCAN-L, a meta-GGA functional that takes the density's Laplacian in place of the orbitals' kinetic energy, with spin. DFT starts from a learned potential's guess (PET-MAD or PET-OMat) where that lies near the starting structure, and from the starting structure too where the guess goes far. A few collinear magnetic orders are tried wherever a moment survives, and the relaxation keeps the starting symmetry unless such an order lowers it. All this is at 0 K, for perfectly ordered crystals, without zero-point energy, spin–orbit coupling, a Hubbard U or long-range dispersion forces. VASP gives the energies, forces and stresses, and our own optimiser moves the atoms and the cell, with the stress corrected for the finite cutoff. With moments it converges badly in VASP at these settings. In our tests on 16 small magnets a tenth of its runs failed, and only four crystals had a result after four or more hours on 16 CPUs. Four elements that it doesn't take here converged in it to energies that seem too low by over 0.1 eV per atom, and a compound could do the same.", "caveats": ["In our tests this functional took one or more elements, which it isn't run on, to energies that seem too low by over 0.1 eV per atom. A compound could do the same.", "It usually exists as a random alloy. This is an ordered model of it, of the Cu₃Au type."]}, "values": {"volume_Å3_per_atom": 17.35, "density_g_per_cm3": 16.69, "formation_energy_eV_per_atom": -0.08, "band_gap_eV": 0.0, "magnetic_order": "none"}, "structure": {"cell": {"a": 4.109}, "sites": [["Pd", "1a", 0, 0, 0], ["Au", "3c", 0, 0.5, 0.5]], "relaxed_in": "r²SCAN-L", "starting_structure": "a calculated one from the Materials Project", "before_relaxation": {"space_group": "Pm-3m", "cell": {"a": 4.071}, "sites": [["Pd", "1a", 0, 0, 0], ["Au", "3c", 0, 0.5, 0.5]]}}, "notes_on_the_results": {"notes": ["Relaxed PdAu₃: space group Pm-3m, 4 atoms in the primitive cell, 17.35 Å³ per atom, 16.69 g/cm³", "Neighbours: Pd has 12 Au at 2.91 Å [cuboctahedron]. Au has 4 Pd at 2.91 Å and 8 Au at 2.91 Å [cuboctahedron].", "Formation energy: −0.080 eV per atom, from fcc Pd (space group Fm-3m, ferromagnetic in r²SCAN-L, unlike the real metal) and fcc Au (space group Fm-3m).", "Magnetism: no moments. No lower state came from starting with parallel spins.", "Band gap (r²SCAN-L): none, so it is a metal. The density of states at the Fermi level, averaged over about 0.1 eV, is 0.33 per eV per atom."]}, "run_times": {"this_calculation": ["The learned potential PET-MAD, first guess at the structure, which DFT may not use (4 atoms): 17 s on 4 vCPUs (AMD EPYC).", "VASP, r²SCAN-L single point, 3 runs (4 atoms, light settings): from 34 s (5×5×5 k-mesh, spin-polarised) to 91 s (500 k-points, spin-polarised) on 4 vCPUs, summing to 3.0 min.", "The learned potential PET-OMat, finite-difference Hessian to precondition DFT's relaxation, 2 runs (4 atoms): 10 to 11 s each on 4 vCPUs (AMD EPYC).", "VASP, r²SCAN-L relaxation (4 atoms, 250 k-points, 3 steps): 2.1 min on 4 vCPUs (AMD EPYC).", "VASP, r²SCAN-L relaxation (4 atoms, 1,458 k-points, 3 steps): 2.5 min on 16 vCPUs (AMD EPYC).", "VASP, r²SCAN-L single point with band energies (4 atoms, 686 k-points, bands at 78 k-points): 85 s on 4 vCPUs (Intel Xeon).", "Together these used 69 vCPU-minutes."]}}